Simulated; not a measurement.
{"formula": "Cr5Ga", "space_group": "Cmmm", "property": "altermagnetism and spin splitting", "method": {"name": "r²SCAN", "program": "dft", "known_error": "Its classing of a given order agreed with a second analysis for all 137 antiferromagnets in our tests, so it is as sure as the calculated order and structure."}, "notes": ["The remaining notes are on the crystal's structure and ground state.", "r²SCAN puts the magnetic metals Cr, Fe and Co too low in energy beside many of their compounds, so one that has been made can seem unstable, most of all where that element is among its competing phases.", "r²SCAN can choose the wrong magnetic order, or give one to a crystal that really has none."], "caution": "The crystal's structure or ground state is in some doubt; see the notes after the results.", "values": {"is_altermagnet": false, "largest_spin_moment_within_a_sphere_μB": 2.68}, "structure": {"cell": {"a": 4.211, "b": 8.909, "c": 4.22}, "sites": [["Cr", "2a", 0, 0, 0], ["Cr", "4i", 0, 0.3292, 0], ["Cr", "4j", 0, 0.1739, 0.5], ["Ga", "2c", 0.5, 0, 0.5]], "relaxed_in": "r²SCAN", "starting_structure": "a calculated one from the Alexandria database"}, "ground_state": {"method": "r²SCAN", "program": "dft", "energy_above_hull_meV_per_atom": 5, "magnetic_order": "antiferromagnetic"}, "notes_on_the_results": {"notes": ["In the calculated order, spins are opposed in all of the Cr3–Cr3 pairs at 2.50 Å and in all of the Cr2–Cr3 pairs at 2.52 Å. An element's sites are numbered as they come in the structure. The real crystal's pattern can be another.", "It isn't an altermagnet, since a translation takes one spin's atoms to the other's, which makes the two spins' bands the same at every k-point. None of the orders that were searched is one.", "The remaining notes are on the crystal's structure and ground state.", "Calculated moments can open a gap as narrow as this crystal's in one that is really a metal, as r²SCAN's do in TaSe₂, though a real gap may also be wider."]}}